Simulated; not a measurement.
{"formula": "Hg2PCl", "space_group": "Pmma", "property": "relaxed structure and formation energy", "method": {"name": "r²SCAN+rVV10", "program": "our DFT code", "known_error": "On layered crystals in our tests, it missed measured formation enthalpies by 0.08 eV per atom and volumes by 1.9% on average. Its competing phases and elements may have used any of our builds. Put on one zero, their energies agreed within 0.13 meV per atom in nine of ten, but about one magnetic run in fifty ended in another state."}, "notes": ["A learned potential took the relaxation's first steps, and DFT finished it. No distortion of lower symmetry was looked for, except any that an order of spins or orbitals brings, so the crystal may be unstable against one.", "The values with spin–orbit coupling rest on a further run, with no atom moved. All the others leave it out. In our tests on six compounds, our DFT code and VASP differed by 0.01 eV per atom on average in the coupling's effect on the formation energy.", "The hull is built from a list of measured and predicted phases of these elements, in the same method. Most of those were relaxed by a learned potential and then loosely by DFT, which in a few left the potential's cell as it was.", "A label such as Hg1 counts that element's sites, in the structure's order.", "Our list of phases has no other structure of this formula, so none was compared.", "The gap in r²SCAN+rVV10 is typically 20 to 30% too narrow, by our tests."], "structure": {"cell": {"a": 7.014, "b": 4.551, "c": 6.667}, "sites": [["Hg", "2a", 0, 0, 0], ["Hg", "2f", 0.25, 0.5, 0.3768], ["P", "2e", 0.25, 0, 0.2479], ["Cl", "2f", 0.25, 0.5, 0.7747]], "relaxed_in": "r²SCAN+rVV10", "before_relaxation": {"source": "a calculated one from the Alexandria database", "space_group": "P2_1/c", "cell": {"a": 6.941, "b": 7.382, "c": 9.143, "beta": 90.36}, "sites": [["Hg", "4e", 0.0007, 0.0016, 0.2501], ["Hg", "4e", 0.3693, 0.7471, 0.5038], ["P", "4e", 0.2294, 0.749, 0.7528], ["Cl", "4e", 0.2515, 0.2422, 0.0007]]}}, "values": {"formation_energy_eV_per_atom": -0.372, "energy_above_hull_meV_per_atom": 38, "cohesive_energy_eV_per_atom": 1.96, "band_gap_eV": 1.41, "gap_is_direct": true, "least_direct_gap_eV": 1.41, "density_g_per_cm3": 7.3, "volume_Å3_per_atom": 26.6, "magnetic_order": "none", "formation_energy_with_spin_orbit_eV_per_atom": -0.386, "band_gap_with_spin_orbit_eV": 1.48, "least_direct_gap_with_spin_orbit_eV": 1.48, "dimensions_of_bonding": 2, "is_polar": false, "nearest_neighbours_Å": {"Hg–P": 2.41, "Hg–Cl": 2.65}, "neighbours": {"Hg1": "2 P at 2.41 Å (180° apart)", "Hg2": "2 P at 2.43 Å and 1 Cl at 2.65 Å [HgP₂Cl, flat, with angles of 111 and 139°]", "P": "4 Hg (2 at 2.41 and 2 at 2.43 Å)", "Cl": "1 Hg at 2.65 Å"}, "shortest_distances_of_other_pairs_Å": {"Hg–Hg": 3.51}, "lowest_mixture_of_other_formulas": [{"formula": "Hg15P8Cl12", "space_group": "P2_1/c", "share_of_atoms": 0.625, "formation_energy_eV_per_atom": -0.55, "structure_is_by_analogy": true}, {"formula": "Hg2P3Cl", "space_group": "C2/c", "share_of_atoms": 0.214, "formation_energy_eV_per_atom": -0.312, "structure_is_from": "the Materials Project"}, {"formula": "Hg", "share_of_atoms": 0.161}], "energy_above_that_mixture_meV_per_atom": 38}, "notes_on_the_results": {"notes": ["The crystal's relaxation began in space group P2_1/c with 16 atoms in the primitive cell, and ended within 0.03 Å of the higher symmetry of space group Pmma.", "Through its 2 P, Hg1 shares corners with 6 Hg (Hg–P–Hg 93 to 104°). Through its 2 P and 1 Cl, Hg2 shares corners with 6 Hg (Hg–P–Hg 104 to 139°).", "The strongest bonds, judged by their lengths, form layers, and the shortest contact between those is Hg–Cl at 3.24 Å. The longer bonds between the layers would make it count as three-dimensional if all were about 0.1 Å shorter, so calling it layered says little about how firmly the layers hold.", "The formation energy is relative to solid Hg, black P (measured enthalpies usually start from red P or else from white P, which lies higher) and Cl₂ molecules.", "No moments survive from a start with parallel spins.", "The band gap is direct, at Γ."]}, "run_times": {"relaxation_and_ground_state": ["The learned potential PET-MAD, first guess at the structure, which DFT may not use (16 atoms): 11 s on 4 vCPUs (Intel Xeon).", "Our DFT code, r²SCAN+rVV10 single point (16 atoms, 24 k-points, spin-polarised): 11 s on 16 vCPUs (Intel Xeon).", "Our DFT code, r²SCAN+rVV10 single point, 2 runs (8 atoms): 5 s (24 k-points) and 14 s (48 k-points, spin-polarised) on 4 vCPUs (Intel Xeon).", "Our DFT code, r²SCAN+rVV10 relaxation, 3 runs: from 9 s (16 atoms, 96 k-points, 2 steps) to 13 s (8 atoms, 200 k-points, 5 steps) on 16 vCPUs (Intel Xeon), summing to 33 s.", "Our DFT code, r²SCAN+rVV10 relaxation (8 atoms, 48 k-points, 6 steps): 17 s on 4 vCPUs (Intel Xeon).", "Our DFT code, r²SCAN+rVV10 single point with band energies (8 atoms, 48 k-points, bands at 114 k-points): 5 s on 16 vCPUs (Intel Xeon).", "Our DFT code, r²SCAN+rVV10 single point with band energies (8 atoms, 48 k-points, bands at 5 k-points): 7 s on 4 vCPUs (Intel Xeon).", "Our DFT code, r²SCAN+rVV10+SOC single point with band energies (8 atoms, 24 k-points, bands at 11 k-points): 7 s on 16 vCPUs (Intel Xeon).", "Together these used 19 vCPU-minutes."]}}